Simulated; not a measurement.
{"formula": "Au2ZrGe", "space_group": "P4/mmm", "property": "relaxed structure and formation energy", "method": {"name": "r²SCAN", "program": "our DFT code", "known_error": "On alloys and other crystals with few anions or none in our tests, it missed measured formation enthalpies by 0.05 eV per atom and volumes by 1.5% on average. Its competing phases and elements may have used any of our builds. Put on one zero, their energies agreed within 0.13 meV per atom in nine of ten, but about one magnetic run in fifty ended in another state."}, "notes": ["A learned potential took the relaxation's first steps, and DFT finished it. No distortion of lower symmetry was looked for, except any that an order of spins or orbitals brings, so the crystal may be unstable against one.", "The values with spin–orbit coupling rest on a further run, with no atom moved. All the others leave it out. In our tests on six compounds, our DFT code and VASP differed by 0.01 eV per atom on average in the coupling's effect on the formation energy.", "The hull is built from a list of measured and predicted phases of these elements, in the same method. Most of those were relaxed by a learned potential and then loosely by DFT, which in a few left the potential's cell as it was.", "In our tests the cohesive energies of 22 transition metals missed by 0.4 eV per atom on average, and a compound carries its elements' errors in proportion.", "The states at the Fermi level are averaged over about 0.1 eV.", "The formation energy is relative to fcc Au, ω-Zr (lower in r²SCAN than its usual form) and diamond Ge.", "Our list of phases has no other structure of this formula, so none was compared."], "values": {"formation_energy_eV_per_atom": -0.424, "energy_above_hull_meV_per_atom": 100, "cohesive_energy_eV_per_atom": 4.53, "band_gap_eV": 0.0, "states_at_fermi_level_per_eV_per_atom": 0.3, "unenhanced_sommerfeld_coefficient_mJ_per_K2_per_mol_of_atoms": 0.7, "density_g_per_cm3": 12.62, "volume_Å3_per_atom": 18.35, "magnetic_order": "none", "formation_energy_with_spin_orbit_eV_per_atom": -0.435, "band_gap_with_spin_orbit_eV": 0.0, "states_at_fermi_level_with_spin_orbit_per_eV_per_atom": 0.28, "dimensions_of_bonding": 3, "is_polar": false, "nearest_neighbours_Å": {"Au–Au": 2.78, "Zr–Ge": 2.78}, "neighbours": {"Au": "4 Au at 2.78 Å, 4 Zr at 3.08 Å and 4 Ge at 3.08 Å [cuboctahedron]", "Zr": "4 Ge at 2.78 Å and 8 Au at 3.08 Å [cuboctahedron]", "Ge": "4 Zr at 2.78 Å and 8 Au at 3.08 Å [cuboctahedron]"}, "shortest_distances_of_other_pairs_Å": {"Zr–Zr": 3.93, "Ge–Ge": 3.93}, "lowest_mixture_of_other_formulas": [{"formula": "ZrAu4", "space_group": "Pnma", "share_of_atoms": 0.625, "formation_energy_eV_per_atom": -0.464, "structure_is_from": "the Materials Project"}, {"formula": "ZrGe2", "space_group": "Cmcm", "share_of_atoms": 0.375, "formation_energy_eV_per_atom": -0.625, "structure_is_from": "the Materials Project"}], "energy_above_that_mixture_meV_per_atom": 100}, "structure": {"cell": {"a": 3.934, "c": 4.744}, "sites": [["Au", "2e", 0, 0.5, 0.5], ["Zr", "1a", 0, 0, 0], ["Ge", "1c", 0.5, 0.5, 0]], "relaxed_in": "r²SCAN", "before_relaxation": {"source": "a calculated one from the Alexandria database", "space_group": "P4/mmm", "cell": {"a": 3.991, "c": 4.715}, "sites": [["Au", "2e", 0, 0.5, 0.5], ["Zr", "1a", 0, 0, 0], ["Ge", "1c", 0.5, 0.5, 0]]}}, "notes_on_the_results": {"notes": ["No lower state came from starting with parallel or opposed spins.", "Its electrons could fill whole bands, but these overlap the next by at least 0.90 eV."]}, "run_times": {"relaxation_and_ground_state": ["The learned potential PET-MAD, first guess at the structure, which DFT may not use (4 atoms): 12 s on 4 vCPUs (AMD EPYC).", "Our DFT code, r²SCAN single point, 11 runs: from 4 s (4 atoms, 512 k-points, light settings) to 27 s (8 atoms, 250 k-points, spin-polarised, light settings) on 4 vCPUs (Intel Xeon), summing to 2.1 min.", "Our DFT code, r²SCAN relaxation (4 atoms, 490 k-points, 5 steps): 10 s on 4 vCPUs (Intel Xeon).", "Our DFT code, r²SCAN relaxation (4 atoms, 2,800 k-points, 5 steps): 12 s on 16 vCPUs (Intel Xeon).", "Our DFT code, r²SCAN single point with band energies (4 atoms, 588 k-points, bands at 269 k-points): 11 s on 4 vCPUs (Intel Xeon).", "Our DFT code, r²SCAN single point with density of states (4 atoms, 1,944 k-points): 22 s on 4 vCPUs (Intel Xeon).", "Our DFT code, r²SCAN+SOC single point with density of states (4 atoms, 1,944 k-points): 9 s on 16 vCPUs (AMD EPYC).", "Together these used 18 vCPU-minutes."]}}